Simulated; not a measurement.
{"formula": "MnO(SO4)", "space_group": "P-1", "property": "magnetic ordering temperature, exchange couplings and magnons", "method": {"name": "r²SCAN+U (U = 1.7 eV on Mn) fit to collinear orders' energies, with a classical Monte Carlo", "program": "The DFT code and UppASD 6.0.2", "known_error": "On oxides and fluorides with a U it was mostly too low, and came within a quarter of the measured ordering temperature for 7 of 9 in our first test but only 1 of 11 in a second, where it gave 0.1 to 2 times the measured one, and it was far too high for a ferromagnetic iodide."}, "notes": ["The couplings are from the energies of collinear orders, with the relaxed crystal held. 27 runs were made, in cells of up to 28 atoms. The k-meshes have 60 to 120 points.", "The Curie–Weiss temperature is much rougher than an ordering temperature, and can have the wrong sign where couplings compete.", "A coupling's neighbours are the number of such pairs that an atom of its first site has, on average.", "With the same couplings, quantum spins S would have mean-field and Curie–Weiss temperatures (S + 1)/S times as large as these classical ones.", "With a U the couplings and magnons may still be too strong. Classical spins order too low, which can hide that in the temperature.", "An element's sites are numbered as they come in the structure.", "The remaining notes are on the crystal's structure and ground state.", "In our tests on oxides, the gap in r²SCAN with a U missed measured ones by 0.5 eV on average, and was about as often too wide as too narrow.", "r²SCAN+U can choose the wrong magnetic order, or give one to a crystal that really has none."], "caution": "Some of these results are doubtful; see the notes after them.", "values": {"neel_temperature_K": null, "mean_field_temperature_K": 484, "curie_weiss_temperature_K": 481, "model_keeps_the_order": true, "magnon_bandwidth_meV": 184, "mean_spins_with_what_they_induce_μB": {"Mn1": 3.0, "Mn2": 3.0}, "chief_couplings": [{"pair": "Mn1–Mn2", "distance_Å": 3.38, "neighbours": 2, "J_meV": 69.1}, {"pair": "Mn2–Mn2", "distance_Å": 6.75, "neighbours": 2, "J_meV": -13.9}]}, "structure": {"cell": {"a": 5.01, "b": 5.39, "c": 6.753, "alpha": 106.34, "beta": 105, "gamma": 99.9}, "sites": [["Mn", "1a", 0, 0, 0], ["Mn", "1b", 0, 0, 0.5], ["S", "2i", 0.339, 0.6778, 0.2546], ["O", "2i", 0.0933, 0.9345, 0.7567], ["O", "2i", 0.1199, 0.6891, 0.3699], ["O", "2i", 0.2916, 0.4016, 0.1214], ["O", "2i", 0.3251, 0.8582, 0.127], ["O", "2i", 0.3739, 0.2321, 0.5716]], "relaxed_in": "r²SCAN+U (U = 1.7 eV on Mn)", "starting_structure": "a calculated one from the Materials Project"}, "ground_state": {"method": "r²SCAN+U", "program": "dft", "energy_above_hull_meV_per_atom": 94, "magnetic_order": "antiferromagnetic"}, "notes_on_the_results": {"notes": ["They are fitted to E = −Σ J e·e over pairs of unit vectors, so a positive J favours parallel spins. There are 16 couplings, out to 7.3 Å, which take in those of longer bonds. Of the couplings, 14 are too small to tell from none, and taken as none. The fit has no separate term for 2 bonds within that reach, the shortest at 6.73 Å, so their couplings are either missing or taken in by others. The fit misses the energies by 3.0 meV per spin, where those energies span 140 meV per spin. With only 7 of the couplings it misses by 5.6, so the others may be standing in for something else, and the results are rough.", "All of one atom's couplings add up to: Mn1 +138, Mn2 +110 meV.", "In the model this order is stable against every small turn, so no spiral, canting or other order lies lower.", "In a classical Monte Carlo (UppASD) it orders at 12 K, against 484 K in mean field. Its couplings of over a twentieth of the strongest join the spins only into chains. The Monte Carlo's figure then rests on what little holds the order together, and on the shape of the sample that was simulated, so it isn't given as a value. Whether and where the real crystal orders would also depend on quantum fluctuations and on the anisotropy, which is left out.", "The magnons are from linear spin-wave theory without anisotropy, and a softer mode lies below the long waves, so no speed is given for them."]}, "run_times": {"this_property": ["r²SCAN+U single point, 27 runs (spin-polarised): from 7 s (28 atoms, 60 k-points) to 51 s (28 atoms, 72 k-points) on 16 vCPUs, summing to 13 min.", "UppASD, classical Heisenberg Monte Carlo temperature scan with the model's ground state and spin waves (4 spins and 6 couplings per cell, supercells of some thousands of spins): 17 s on 16 vCPUs (Intel Xeon).", "Together these used 3.4 vCPU-hours."]}}